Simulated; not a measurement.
{"formula": "Fe2Se3", "space_group": "C2/m", "property": "relaxed structure and formation energy", "method": {"name": "r²SCAN", "program": "dft", "known_error": "On magnetic metals in our tests, it missed measured formation enthalpies by 0.08 eV per atom and volumes by 2% on average. Its competing phases and elements may have used any of our builds. Put on one zero, their energies agreed within 0.13 meV per atom in nine of ten, but about one magnetic run in fifty ended in another state."}, "notes": ["A learned potential took the relaxation's first steps, and DFT finished it. No distortion of lower symmetry was looked for, except any that an order of spins or orbitals brings, so the crystal may be unstable against one.", "The hull is built from a list of measured and predicted phases of these elements, in the same method. Most of those were relaxed by a learned potential and then loosely by DFT, which in a few left the potential's cell as it was.", "In our tests the cohesive energies of 22 transition metals missed by 0.4 eV per atom on average, and a compound carries its elements' errors in proportion.", "The states at the Fermi level are averaged over about 0.1 eV.", "A label such as Fe1 counts that element's sites, in the structure's order.", "The formation energy is relative to ferromagnetic bcc Fe and trigonal Se.", "Our list of phases has no other structure of this formula, so none was compared.", "Without a U, r²SCAN can turn an insulating sulfide or selenide with moments into a metal, as r²SCAN did GaV₄S₈ in our tests, though most such metals had no gap in HSE06 either.", "r²SCAN can give a metal moments that are too large, or that the real one lacks, and can choose the wrong order."], "values": {"formation_energy_eV_per_atom": -0.289, "energy_above_hull_meV_per_atom": 97, "cohesive_energy_eV_per_atom": 3.67, "band_gap_eV": 0.0, "states_at_fermi_level_per_eV_per_atom": 0.21, "unenhanced_sommerfeld_coefficient_mJ_per_K2_per_mol_of_atoms": 0.5, "density_g_per_cm3": 5.87, "volume_Å3_per_atom": 19.74, "magnetic_order": "ferrimagnetic", "kind_of_order_is_decided_in_this_method": true, "net_moment_μB_per_formula_unit": 0.0, "dimensions_of_bonding": 3, "is_polar": false, "nearest_neighbours_Å": {"Fe–Se": 2.41}, "neighbours": {"Fe1": "6 Se (1 at 2.44, 2 at 2.45 and 3 at 2.65 Å) [FeSe₆ octahedron, angles 80 to 98°]", "Fe2": "6 Se at 2.41 to 2.64 Å [FeSe₆ octahedron, angles 85 to 96°]", "Se1": "4 Fe (1 at 2.44, 2 at 2.50 and 1 at 2.64 Å)", "Se2": "5 Fe (2 at 2.63 and 3 at 2.65 Å)", "Se3": "3 Fe (1 at 2.41 and 2 at 2.45 Å)"}, "shortest_distances_of_other_pairs_Å": {"Fe–Fe": 3.18}, "lowest_mixture_of_other_formulas": [{"formula": "Fe4Se5", "space_group": "P4/n", "share_of_atoms": 0.9, "formation_energy_eV_per_atom": -0.429, "structure_is_from": "our own calculations"}, {"formula": "Se", "share_of_atoms": 0.1}], "energy_above_that_mixture_meV_per_atom": 97}, "structure": {"cell": {"a": 13.252, "b": 3.621, "c": 8.485, "beta": 104.14}, "sites": [["Fe", "4i", 0.144, 0, 0.3184], ["Fe", "4i", 0.3403, 0, 0.1646], ["Se", "4i", 0.1383, 0, 0.0286], ["Se", "4i", 0.2058, 0, 0.6395], ["Se", "4i", 0.4809, 0, 0.681]], "relaxed_in": "r²SCAN", "before_relaxation": {"source": "a calculated one from the Open Quantum Materials Database", "space_group": "C2/m", "cell": {"a": 11.844, "b": 3.577, "c": 7.675, "beta": 99.19}, "sites": [["Fe", "4i", 0.1463, 0, 0.3247], ["Fe", "4i", 0.3294, 0, 0.1724], ["Se", "4i", 0.1337, 0, 0.0154], ["Se", "4i", 0.2083, 0, 0.6375], ["Se", "4i", 0.4813, 0, 0.6711]]}}, "notes_on_the_results": {"notes": ["Through its 6 Se, each Fe shares a face with 1 Fe, edges with 4 Fe, and corners with 8 Fe (Fe–Se–Fe 125 to 133°).", "Its opposed Fe moments are equal, as in an antiferromagnet, and it counts as ferrimagnetic only because no symmetry relates their sites.", "It has no gap, as the valence and conduction bands overlap, by at least 0.21 eV."]}, "run_times": {"relaxation_and_ground_state": ["The learned potential PET-OMat, first guess at the structure, which DFT may not use (10 atoms): 7 s on 4 vCPUs (AMD EPYC).", "r²SCAN single point, 2 runs (10 atoms): 16 s (288 k-points, light settings) and 22 s (60 k-points, spin-polarised) on 4 vCPUs (AMD EPYC).", "r²SCAN single point, 55 runs (spin-polarised): from 9 s (10 atoms, 288 k-points, light settings) to 1.9 min (40 atoms, 96 k-points, light settings) on 16 vCPUs (AMD EPYC), summing to 27 min.", "r²SCAN relaxation, 15 runs (spin-polarised): from 14 s (10 atoms, 200 k-points, 2 steps) to 2.8 min (20 atoms, 100 k-points, 22 steps) on 16 vCPUs (AMD EPYC), summing to 13 min.", "r²SCAN single point with band energies, 3 runs (10 atoms, 540 k-points, spin-polarised): from 24 s (bands at 26 k-points) to 33 s (bands at 320 k-points) on 16 vCPUs (AMD EPYC), summing to 89 s.", "Together these used 11 vCPU-hours."]}}